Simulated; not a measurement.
{"formula": "FeNiRh", "space_group": "I4mm", "property": "electric field gradients and quadrupole couplings", "method": {"name": "r²SCAN", "program": "our DFT code", "known_error": "In our tests on 74 crystals, none a known magnet or with a U, 83 quadrupole couplings lay typically 10% from the measured ones, but small ones can be far off, and in four salts with nearly degenerate d orbitals Fe's Mössbauer splittings were mostly 1.6 to 3 times too large."}, "notes": ["The gradients are for atoms at rest. Vzz is the tensor's principal value of largest size. A coupling is the size of eQVzz/h, for the isotope's tabulated quadrupole moment Q (Stone, IAEA, INDC(NDS)-0833, 2021).", "The gradient at Ni is less sure than the known error says. In our repeats of gradients over 0.3 × 10²¹ V/m² that passed our other checks, our DFT code's and VASP's sizes differed by over a quarter at 17 of 48 sites of Ni and 12 of 44 of Ir, against 4% of all others.", "The gradients are those of the magnetic state, whose order, uneven filling of the orbitals or slight distortion can give a site a gradient or an asymmetry that the structure's symmetry forbids. Where it makes a site's atoms differ, the largest is given. An NQR line leaves out the hyperfine field of that order, which would split it.", "The remaining notes are on the crystal's structure and ground state.", "r²SCAN puts the magnetic metals Cr, Fe and Co too low in energy beside many of their compounds, so one that has been made can seem unstable, most of all where that element is among its competing phases.", "r²SCAN can give a metal moments that are too large, or that the real one lacks, and can choose the wrong order."], "caution": "Some of these results are doubtful; see the notes after them.", "structure": {"cell": {"a": 2.905, "c": 8.872}, "sites": [["Fe", "2a", 0, 0, 0], ["Ni", "2a", 0, 0, 0.3521], ["Rh", "2a", 0, 0, 0.6663]], "relaxed_in": "r²SCAN", "starting_structure": "a calculated one from the Alexandria database"}, "values": {"sites": {"Fe": {"Vzz_1e21_V_per_m2": 1.74, "asymmetry": 0.0}, "Ni": {"Vzz_1e21_V_per_m2": -3.64, "asymmetry": 0.0, "Vzz_axis": "along c", "isotope": "61Ni", "quadrupole_coupling_size_MHz": 14.3, "highest_NQR_line_MHz": 7.14}, "Rh": {"Vzz_1e21_V_per_m2": 3.42, "asymmetry": 0.0}}}, "ground_state": {"method": "r²SCAN", "program": "our DFT code", "energy_above_hull_meV_per_atom": 98, "magnetic_order": "ferromagnetic"}, "notes_on_the_results": {"notes": ["By Löwdin's projections, Ni's d orbitals hold 8.75 electrons, and dxy + dx²−y² − (dxz + dyz)/2 − dz² is −0.08, with z along the axis of Vzz. These counts move charge from anions to cations, so they compare only between sites with like neighbours, and to about 0.03 electron. A positive imbalance makes Vzz more positive, but uneven p orbitals, which aren't counted, often outweigh it.", "At Fe and Rh, a coarser mesh of k-points may change the gradient by up to a quarter, or by 0.04 × 10²¹ V/m² where it is small.", "The remaining notes are on the crystal's structure and ground state.", "The crystal's relaxation moved far from the starting structure.", "The ground state leaves out spin–orbit coupling, which is strong on Rh, and can change or remove the moments, and with them the order and any gap."]}, "run_times": {"this_property": ["Our DFT code, r²SCAN single point with electric field gradients, 2 runs (3 atoms, spin-polarised): 49 s (10,800 k-points) and 1.7 min (26,244 k-points) on 16 vCPUs (AMD EPYC).", "Our DFT code, r²SCAN single point (3 atoms, 6,561 k-points, spin-polarised): 2.1 min on 4 vCPUs (Intel Xeon).", "Together these used 49 vCPU-minutes."]}}